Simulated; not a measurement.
{"formula": "MgPd14Bi", "space_group": "P4/mmm", "property": "orbital make-up of the electronic states", "method": {"name": "r²SCAN, with Löwdin's projections of the states", "program": "our DFT code", "known_error": "In our tests on 61 crystals, our DFT code and VASP agreed within 0.05 eV on a centre and 1 point on a share nine times in ten, but another choice of orbitals often changes a share by 10 to 60% of itself, and typically moves a centre by 0.1 eV, or by 0.3 for an early metal's d and 0.7 for a metal's p."}, "notes": ["Our DFT code projects the states on free atoms' orbitals, made orthogonal by Löwdin's method, and our own script averages over energy, so counts and shares are approximate.", "A shell's centre is the mean energy of the middle 80% of its filled states, over all its element's atoms, and its marks are the means around their 10% and 90% points. Its count includes its share of the bonds, so a formally empty shell has one too.", "Energies are from the Fermi level, and states are counted down to −12 eV, or −17 for Bi 6s and Bi 6p. A shell may have gaps between its marks, so its centre is a mean and needn't be a level. Weight in a distant band can pull a mark far out, and the centre too.", "Densities of states are of both spins, and are converged to about 5%, except beside narrow peaks and in dips. Those at the Fermi level are averaged over about 0.1 eV, so beside a steep edge they take in its tail.", "The rest of the states lies in shells that aren't named, such as most elements' outer s, or in no orbital, as between the atoms. Most metals' empty p shells aren't projected on, so their neighbours' counts and shares take in part of that weight.", "These states are calculated without spin–orbit coupling, which would split Bi 6p."], "values": {"filled_shells": {"Pd 4d": {"electrons_per_atom": 9.3, "centre_eV": -2.47, "lower_mark_eV": -4.4, "upper_mark_eV": -0.5}, "Bi 6s": {"electrons_per_atom": 1.6, "centre_eV": -11.69, "lower_mark_eV": -12.4, "upper_mark_eV": -3.7}, "Bi 6p": {"electrons_per_atom": 2.9, "centre_eV": -4.73, "lower_mark_eV": -6.1, "upper_mark_eV": -1.5}}, "states_at_the_fermi_level_per_eV_per_atom": 1.1, "mean_states_per_eV_per_atom_in_ranges_from_the_fermi_level": {"−1.5 to 0 eV": 1.68, "−0.3 to 0 eV": 1.6, "0 to 0.3 eV": 0.7, "0 to 1.5 eV": 0.37}, "shares_at_the_fermi_level_percent": {"Pd 4d": 90, "Bi 6p": 2, "Bi 6s": 1, "the rest": 8}, "states_at_the_fermi_level_per_eV_per_atom_of_its_element": {"Pd 4d": 1.13, "Bi 6s": 0.11, "Bi 6p": 0.33}}, "structure": {"cell": {"a": 5.626, "c": 7.843}, "sites": [["Mg", "1a", 0, 0, 0], ["Pd", "1b", 0, 0, 0.5], ["Pd", "1d", 0.5, 0.5, 0.5], ["Pd", "2e", 0, 0.5, 0.5], ["Pd", "2f", 0, 0.5, 0], ["Pd", "8r", 0.2472, 0.2472, 0.2532], ["Bi", "1c", 0.5, 0.5, 0]], "relaxed_in": "r²SCAN", "starting_structure": "a calculated one from the Alexandria database"}, "ground_state": {"method": "r²SCAN", "program": "our DFT code", "energy_above_hull_meV_per_atom": 21, "magnetic_order": "none"}, "notes_on_the_results": {"notes": ["Within 1.5 eV of the Fermi level the density of states, per eV and atom and averaged over about 0.1 eV, is highest (2.15) at the lower end of that range. Within 1.5 eV of the Fermi level it is lowest (0.20) at +1.45 eV."]}, "run_times": {"this_property": ["Our DFT code, r²SCAN single point with density of states (16 atoms, 245 k-points, 1,296-point k-mesh for the density of states): 35 s on 16 vCPUs (AMD EPYC)."]}}